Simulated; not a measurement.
{"subject": "A step of wet etching: the Si–Cl bond of SiH(SiH₃)₂–Cl, attacked in water by OH⁻, with 3 further water molecules", "context": "The cluster is a free molecule that stands for one site of silicon after a halogen's etch, with no lattice to hold it. The etchant is met in TMAH, KOH and ammonia baths. Clusters and etchants are crossed systematically, so this needn't be a workable etch, and one step's rate isn't a film's etch rate.", "cluster_smiles": "[SiH3][SiH:1]([SiH3])[Cl:2]", "etchant_smiles": "[OH-:3]", "numbered_atoms": "1 is the centre, 2 leaves it, and 3 or an atom like it attacks. Protons on N, O, S and halogens are free to move, so the names are of the starting forms.", "total_charge": -1, "method": {"search": "A learned potential (OrbMol-v2), with a correction for the solvent that we fitted to DFT, searched at random for the complexes, intermediates and saddles, with protons passing directly or by way of the other molecules. It kept only paths on which the named etchant breaks the named bond, though a water may bind the centre too, and which leave the cluster's other bonds whole. So an attack by another of the molecules, on another bond or on a capping group may be faster. Most of that search ran on a quicker network that we taught to copy the potential, which then refined the lowest. All structures are closed shells, so no path by way of radicals, or of the solid's own electrons and holes, was searched.", "structures_and_vibrations": "B3LYP-D4 in PySCF, in a C-PCM continuum of water with SMD's radii (but at least 2 Å for metals), then converged the lowest candidates, followed each saddle downhill to both its ends by relaxations in short steps, and gave the vibrations, by differences of its forces. Its basis is def2-SVP on H to F, and def2-TZVP on heavier atoms without the main groups' f functions, with diffuse functions on N, chalcogens and halogens. Every structure, vibration and energy here is from DFT or beyond. ", "energies": "Final energies are single points by PySCF, in the def2-TZVPD basis with density fitting, in SMD's continuum of water at 25 °C, with SMD18's radii for Br and I and at least 2 Å for each metal. Elements past Kr have def2's scalar-relativistic core potentials, and there is no other relativity, no spin–orbit coupling and no counterpoise correction. The second continuum is C-PCM, with 1.2 times the van der Waals radii (1.32 Å for H, and at least 2.4 Å for metals) and no surface tensions. The values in a vacuum are on the same structures. There most ions with two or more negative charges don't bind their last electrons, which only the basis holds in. CCSD(T) is a composite estimate of its basis limit in a vacuum, with ωB97M-V's solvation energy added: Hartree–Fock in quadruple zeta, MP2's correlation extrapolated from triple and quadruple zeta (both by PySCF), and Psi4's DLPNO-CCSD(T) less its local MP2 in triple zeta, with its normal cut-offs, but for a tight one on pairs and looser ones on triples. The bases are jun-cc-pV(n+d)Z for H, B to F and Al to Cl, cc-pwCVnZ for the d block, and aug-cc-pwCVnZ less its highest diffuse shell for the heavier p block, with core potentials from Cu on. The d block's outer cores and the heavier p block's d shells are correlated, and other cores are frozen. On 14 small reactions of ours, the local approximation was 0.014 eV (0.6% of their mean size) from canonical CCSD(T) on average, and at most 0.04 eV (3%), and bound every complex a little too weakly.", "charges_and_bond_orders": "Charges, Wiberg's bond orders (both in intrinsic atomic orbitals) and frontier levels are ωB97M-V's in SMD. Atoms are numbered by their lines in that point's own structure, and angles are in degrees.", "free_energies": "A free energy adds to each method's energy the zero-point and thermal terms of a rigid rotor and harmonic oscillator, with Grimme's free-rotor entropy for soft modes, at 1 mol/L. Each state is the lowest arrangement that was found for it, with no symmetry number or entropy of conformers, so values are for one bond. Changes of conformer and of hydrogen bonds, the moves of protons away from an intermediate's centre or within the reactants' and products' complexes, and a metal's uptake of water are all taken to be fast.", "barriers_and_rates": "The barrier is the largest rise in free energy along the path, from the separate reactants, their complex, or any intermediate that is reached before that rise's top. B3LYP-D4, with estimated thermal terms, judges which minima off the path are so reached. But where such a minimum seemed deep enough to raise the barrier, and its way in lay within about 30 kJ/mol of that top, ωB97M-V at 25 °C settles it for all methods. Every method's barrier is along the path that is lowest by ωB97M-V, which needn't be its own lowest. Rates are Eyring's, with no tunnelling or recrossing. The continuum is that of pure water at 25 °C at every temperature, which is a rough stand-in for a hot or concentrated bath, and its own entropy is counted in the energy. Bringing molecules together costs a gas's entropy here, so a barrier from the separate reactants probably grows too fast with temperature, by roughly 15 kJ/mol in 100 K, and these rates give no reliable activation energy."}, "known_errors": "These calculations missed their check against measurements, in every method. On 31 measured rates of molecules in water, ωB97M-V's barriers are 13 kJ/mol (17%) off on average, which is over a hundredfold in rate. It orders 49 of 53 clearly different pairs of molecules' rates rightly, but its differences are about as far off as the measured ones are large. Against 19 etch rates of Si, Ge and their compounds, each taken as one site's barrier, it's 27 kJ/mol (30%) off, and orders only 16 of 21 clear pairs rightly, so it doesn't predict selectivities. Its 22 activation energies are 30 kJ/mol (51%) too low on average. No molecule tested an oxidation, fluoride's attack on Si, or any bond of Si or Ge but Si–O, and nothing tested HfO₂, ZrO₂, a low-k film or any III–V compound but AlN. Water's own path also runs in such a bath, so a barrier above water's doesn't mean that this etchant slows the step. In our own tests, three new searches in place of the one, with an earlier and less thorough way of following them up, moved 102 barriers by 4 kJ/mol (6%) on average, 13 of them by over 10, and by at most 26. Converging and vibrating the structures again in a triple-zeta basis on every atom moved 21 smaller cases' barriers by 1.2 kJ/mol (1.4%) on average, and by at most 4. The forces leave out the grid's response. Adding it, on a finer grid, moved 34 structures' free energies by 0.3 kJ/mol on average (0.4% of a typical barrier), and by at most 3.", "separate_reactants": {"about": "The zero of every level is the cluster alone at 1 mol/L, and the etchant together with its waters at 1 mol/L, each in the continuum.", "cluster": {"centre": "Si2", "centre's_charge": 0.42, "centre's_neighbours": [{"atoms": "Si2–Cl4", "group": "Cl, which leaves", "length_ang": 2.118, "bond_order": 0.83, "charge": -0.38, "hydrogen_bonds_accepted": 0}, {"atoms": "Si2–Si1", "group": "SiH₃", "length_ang": 2.347, "bond_order": 0.98, "charge": 0.41, "angle_from_the_leaving_atom": 107}, {"atoms": "Si2–Si3", "group": "SiH₃", "length_ang": 2.347, "bond_order": 0.98, "charge": 0.41, "angle_from_the_leaving_atom": 107}, {"atoms": "Si2–H8", "group": "H", "length_ang": 1.485, "bond_order": 0.93, "charge": -0.12, "angle_from_the_leaving_atom": 106}], "highest_filled_eV": -9.65, "lowest_empty_eV": 0.705}, "etchant_with_its_waters": {"molecules": "OH⁻ + 3 H₂O", "highest_filled_eV": -9.85}}, "mechanism": "direct: no adduct of the new group was found to lie on the path", "lowest_path_found": [{"point": "the reactants' complex", "molecules": "Si₃H₇Cl + OH⁻ + 3 H₂O", "free_energy_at_25_C_kJ_per_mol": {"ωB97M-V": 36.2, "PBE0-D3(BJ)": 40.2, "r²SCAN-D4": 36.1, "LC-ωPBE-D3(BJ)": 41.1, "CCSD(T)": 43.8, "ωB97M-V in C-PCM": 37.1}, "energy_without_thermal_terms_by_ωB97M-V_kJ_per_mol": -26.1, "centre": "Si2", "centre's_charge": 0.43, "centre's_neighbours": [{"atoms": "Si2–Cl4", "group": "Cl, which leaves", "length_ang": 2.18, "bond_order": 0.72, "charge": -0.46, "hydrogen_bonds_accepted": 0}, {"atoms": "Si2–Si1", "group": "SiH₃", "length_ang": 2.343, "bond_order": 0.98, "charge": 0.41, "angle_from_the_leaving_atom": 104}, {"atoms": "Si2–Si3", "group": "SiH₃", "length_ang": 2.343, "bond_order": 0.98, "charge": 0.41, "angle_from_the_leaving_atom": 103}, {"atoms": "Si2–H12", "group": "H", "length_ang": 1.477, "bond_order": 0.93, "charge": -0.12, "angle_from_the_leaving_atom": 100}], "imaginary_modes_counted_as_real_per_cm": ["7i"]}, {"point": "held point 1", "what": "No lower saddle was found for this part, in which Si2–O5 forms, Si2–Cl4 breaks and H18 moves from O5 to O8. In its place this is the structure relaxed with Si2–O5 held apart, from which DFT falls to the bonded side when it's let go.", "force_left_on_that_bond_eV_per_ang": 0.1, "free_energy_at_25_C_kJ_per_mol": {"ωB97M-V": 35.4, "PBE0-D3(BJ)": 38.5, "r²SCAN-D4": 35.8, "LC-ωPBE-D3(BJ)": 38.3, "CCSD(T)": 39.2, "ωB97M-V in C-PCM": 39.2}, "energy_without_thermal_terms_by_ωB97M-V_kJ_per_mol": -25.5, "note": "By ωB97M-V, with the thermal terms, it lies under a neighbouring minimum, and so is no barrier from that side.", "centre": "Si2", "centre's_charge": 0.42, "centre's_neighbours": [{"atoms": "Si2–Cl4", "group": "Cl, which leaves", "length_ang": 2.13, "bond_order": 0.81, "charge": -0.39, "hydrogen_bonds_accepted": 0}, {"atoms": "Si2–Si1", "group": "SiH₃", "length_ang": 2.352, "bond_order": 0.97, "charge": 0.41, "angle_from_the_leaving_atom": 107}, {"atoms": "Si2–Si3", "group": "SiH₃", "length_ang": 2.345, "bond_order": 0.98, "charge": 0.4, "angle_from_the_leaving_atom": 104}, {"atoms": "Si2–O5", "group": "OH₂", "length_ang": 3.367, "bond_order": 0, "charge": -0.85, "hydrogen_bonds_accepted": 0, "angle_from_the_leaving_atom": 172}, {"atoms": "Si2–H12", "group": "H", "length_ang": 1.48, "bond_order": 0.93, "charge": -0.11, "angle_from_the_leaving_atom": 104}]}, {"point": "the products' complex", "molecules": "Si₃H₈O + Cl⁻ + 3 H₂O", "free_energy_at_25_C_kJ_per_mol": {"ωB97M-V": -79.8, "PBE0-D3(BJ)": -73.7, "r²SCAN-D4": -79.4, "LC-ωPBE-D3(BJ)": -70.4, "CCSD(T)": -79.6, "ωB97M-V in C-PCM": -90.9}, "energy_without_thermal_terms_by_ωB97M-V_kJ_per_mol": -150.7, "centre": "Si2", "centre's_charge": 0.68, "centre's_neighbours": [{"atoms": "Si2–Cl4", "group": "Cl, which leaves", "length_ang": 4.004, "bond_order": 0, "charge": -0.76, "hydrogen_bonds_accepted": 3}, {"atoms": "Si2–Si1", "group": "SiH₃", "length_ang": 2.355, "bond_order": 0.96, "charge": 0.34}, {"atoms": "Si2–Si3", "group": "SiH₃", "length_ang": 2.354, "bond_order": 0.96, "charge": 0.35}, {"atoms": "Si2–O5", "group": "OH", "length_ang": 1.672, "bond_order": 0.74, "charge": -0.89, "hydrogen_bonds_accepted": 1}, {"atoms": "Si2–H12", "group": "H", "length_ang": 1.487, "bond_order": 0.93, "charge": -0.14}]}], "barrier": {"at_25_C_kJ_per_mol": {"ωB97M-V": 36.2, "PBE0-D3(BJ)": 40.2, "r²SCAN-D4": 36.1, "LC-ωPBE-D3(BJ)": 41.1, "CCSD(T)": 43.8, "ωB97M-V in C-PCM": 39.2}, "range_over_the_methods_kJ_per_mol": 7.7, "that_range_as_percent_of_ωB97M-V's_barrier": 21, "by_ωB97M-V_it_runs": "from the separate reactants to the reactants' complex", "its_parts_by_ωB97M-V_kJ_per_mol": {"energy_in_a_vacuum": -48.8, "the_continuum": 22.7, "zero_point_energy": 10.0, "thermal_enthalpy": -0.4, "minus_T_times_entropy": 52.6}, "the_same_rise_by_the_structures'_B3LYP-D4_kJ_per_mol": 41.5}, "rates": [{"celsius": 25, "barrier_by_ωB97M-V_kJ_per_mol": 36.2, "log10_of_the_rate_per_second_with_1_mol_per_L_of_etchant": {"ωB97M-V": 6.5, "PBE0-D3(BJ)": 5.7, "r²SCAN-D4": 6.5, "LC-ωPBE-D3(BJ)": 5.6, "CCSD(T)": 5.1, "ωB97M-V in C-PCM": 5.9}}, {"celsius": 80, "barrier_by_ωB97M-V_kJ_per_mol": 46.0, "log10_of_the_rate_per_second_with_1_mol_per_L_of_etchant": {"ωB97M-V": 6.1, "PBE0-D3(BJ)": 5.5, "r²SCAN-D4": 6.1, "LC-ωPBE-D3(BJ)": 5.3, "CCSD(T)": 4.9, "ωB97M-V in C-PCM": 5.6}}], "net_reaction": {"about": "That bond's reaction with the neutral reagent, between separate molecules in the continuum with no explicit water, each at 1 mol/L but for water, which is pure. Against eight measured equilibria, ωB97M-V's net reactions are 28 kJ/mol (109%) too favourable for the four in which HF replaces a borate's OH, and 6 (47%) off on average for the rest.", "smiles": "O + [SiH3][SiH]([SiH3])Cl >> Cl + O[SiH]([SiH3])[SiH3]", "free_energy_at_25_C_kJ_per_mol": {"ωB97M-V": 16.6, "PBE0-D3(BJ)": 21.3, "r²SCAN-D4": 15.0, "LC-ωPBE-D3(BJ)": 17.7, "CCSD(T)": 18.2, "ωB97M-V in C-PCM": 10.4}, "energy_without_thermal_terms_by_ωB97M-V_kJ_per_mol": 31.0}, "starts_in_the_search": 9917, "doubts": ["Some of these results are doubtful; see the notes after them."], "series": ["Si–Cl, with H or SiH₃ on the centre, in which what changes is the number of SiH₃ groups on the centre", "SiH(SiH₃)₂–Cl with each etchant"], "structures_ang": {"the separate cluster": ["Si 1.080 1.039 1.339", "Si -0.654 0.572 -0.172", "Si -0.408 -1.462 -1.318", "Cl -2.437 0.428 0.962", "H 0.789 2.298 2.071", "H 1.196 -0.079 2.308", "H 2.358 1.181 0.593", "H -0.867 1.701 -1.113", "H -1.585 -1.696 -2.194", "H 0.826 -1.417 -2.145", "H -0.299 -2.565 -0.330"], "the reactants' complex": ["Si 1.862 -0.211 -2.120", "Si 0.227 -1.440 -0.978", "Si 0.924 -2.597 0.937", "Cl -0.292 -3.033 -2.373", "O 0.615 0.438 0.669", "O -0.595 2.587 -0.247", "O -1.816 0.253 2.256", "O -2.866 2.126 0.721", "H 1.346 1.142 -2.457", "H 2.261 -0.889 -3.381", "H 3.070 -0.058 -1.267", "H -1.083 -0.767 -0.863", "H 2.173 -1.997 1.475", "H -0.124 -2.539 1.989", "H 1.189 -4.025 0.618", "H 1.497 0.666 1.001", "H -0.674 2.544 -1.211", "H 0.217 1.291 0.308", "H -0.922 0.195 1.870", "H -2.257 0.982 1.709", "H -3.177 2.901 1.211", "H -1.574 2.431 0.136"], "held point 1": ["Si 1.082 -2.200 1.124", "Si 0.092 -1.431 -0.865", "Si 1.502 -0.162 -2.244", "Cl -0.394 -3.145 -2.034", "O 0.919 0.968 1.347", "O -1.214 2.304 -1.634", "O -2.627 -0.261 2.102", "O -1.516 1.786 0.907", "H 0.256 -1.847 2.306", "H 2.457 -1.665 1.279", "H 1.172 -3.685 1.050", "H -1.210 -0.770 -0.625", "H 2.723 -0.964 -2.524", "H 0.823 0.140 -3.530", "H 1.903 1.109 -1.588", "H 1.476 1.410 0.691", "H -0.314 2.649 -1.721", "H -0.019 1.324 1.178", "H -1.883 -0.818 2.374", "H -2.198 0.539 1.645", "H -1.702 2.597 1.401", "H -1.328 2.122 -0.639"], "the products' complex": ["Si -1.626 1.693 0.796", "Si 0.699 1.386 1.018", "Si 1.849 2.996 -0.259", "Cl 0.596 -0.827 -2.318", "O 1.162 -0.168 0.610", "O -2.090 -1.696 -0.885", "O 1.060 -3.636 -0.782", "O -0.466 -2.386 1.308", "H -2.042 1.590 -0.627", "H -2.387 0.688 1.585", "H -1.987 3.050 1.289", "H 1.071 1.542 2.449", "H 3.322 2.802 -0.174", "H 1.521 4.357 0.245", "H 1.450 2.920 -1.689", "H 1.038 -0.406 -0.348", "H -1.310 -1.405 -1.414", "H -2.406 -2.493 -1.339", "H 0.993 -2.845 -1.357", "H 0.566 -3.360 0.019", "H -1.148 -2.185 0.627", "H 0.136 -1.615 1.246"]}, "notes_on_the_results": {"doubts": ["The highest point of the climb is the reactants' complex, and no saddle, so the barrier is only a rough one."]}, "run_times": ["search by a learned potential (OrbMol-v2) plus a model of solvation, 4 runs (11 to 22 atoms): 17 to 910 s each on 16 vCPUs (AMD EPYC, Intel Xeon).", "convergence of saddles, with the descents to their ends, by B3LYP-D4 in C-PCM water, in PySCF (22 atoms): 618 s on 8 vCPUs (AMD EPYC).", "relaxation of the lowest candidates by B3LYP-D4 in C-PCM water, in PySCF, 2 runs (22 atoms): 217 to 275 s each on 8 vCPUs (Intel Xeon).", "vibrations by B3LYP-D4 in C-PCM water, in PySCF, 3 runs (22 atoms): 379 to 450 s each on 16 vCPUs (AMD EPYC, Intel Xeon).", "relaxation of the lowest candidates by B3LYP-D4 in C-PCM water, in PySCF, 5 runs (2 to 12 atoms): 16 to 125 s each on 4 vCPUs (AMD EPYC, Intel Xeon).", "vibrations by B3LYP-D4 in C-PCM water, in PySCF, 5 runs (2 to 12 atoms): 7 to 206 s each on 4 vCPUs (AMD EPYC).", "search by a learned potential (OrbMol-v2) plus a model of solvation, 2 runs (2 to 3 atoms): 9 to 10 s each on 4 vCPUs (AMD EPYC).", "def2-TZVPD single points in PySCF, in four functionals in SMD water, and in ωB97M-V also in C-PCM and a vacuum, 8 runs (2 to 22 atoms): 9 to 467 s each on 4 vCPUs (AMD EPYC)."]}